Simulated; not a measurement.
{"reaction": "ScCp2(NCO) → ScCp2 + NCO", "what": "Loss of NCO from bis(cyclopentadienyl)(isocyanato)scandium as a radical, in the gas", "ligands": {"Cp": "cyclopentadienyl", "NCO": "isocyanato"}, "about": "Each species is calculated as one uncharged molecule in vacuum, in its lowest form found, whatever its form in a real solid, liquid or vapour. Molecules are chosen to fill series, and some have never been made.", "series": ["Loss of NCO from MCp2(NCO) as a radical, in the gas", "Loss of X from ScCp2X as a radical, in the gas", "Loss of NCO from Sc(NCO)Z2 as a radical, in the gas"], "method": {"program": "The DFT code, in Gaussian basis sets, with all electrons and scalar relativity (X2C).", "structures": "Shapes, conformers and spins were searched with the learned potential OrbMol-v2. The lowest few of each spin were then relaxed in PBE0-D3(BJ), which also gave the harmonic vibrations. That used x2c-TZVPPall on C and H, and the energies' basis on other atoms.", "energies": "Single points on those structures, each with a search for lower electronic states, in x2c-TZVPPall (quadruple zeta from K on) with added diffuse functions, and with no counterpoise correction. Open shells are unrestricted, and so is a singlet where that lowers it. Each species has the spin that is lowest in ωB97M-V, which is the main method. ωB97M(2) is a double hybrid. Its second-order term can fail badly for a partly filled d shell, above all in the first row.", "CCSD(T)": "On restricted Hartree–Fock orbitals, in x2c-TZVPPall, plus MP2's change on going to x2c-QZVPPall with added diffuse functions. Hf to Hg instead have cc-pwCVTZ-PP and cc-pwCVQZ-PP, with core potentials. The valence is correlated, with any shells just under it, and the rest is frozen. It isn't extrapolated to a complete basis.", "thermal_terms": "An ideal gas at 1 bar, of rigid rotors with PBE0-D3(BJ)'s unscaled harmonic vibrations. The entropy of modes under about 100 cm⁻¹ is damped by Grimme's formula. Only one conformer counts, so entropies and free energies of floppy molecules are rough. All the methods share these terms, and the spin–orbit shift.", "charges_and_bond_orders": "Intrinsic charges and spin populations come from the DFT code's own form of intrinsic atomic orbitals, and bond orders are Wiberg–Mayer indices in similar orbitals.", "spin_orbit_coupling": "Only degenerate radicals' first-order lowering is counted, from their PBE0 orbitals, or for a free atom from the DFT code's built-in PBE atom."}, "check_against_measurements": "This reaction counts as unchecked, as the check had too few cases like it. On 30 measured transition metals' bond enthalpies (nearly all to F, Cl or methyl, and none of them to Zr or Hf), ωB97M-V is off by a mean of 18 kJ/mol (4.8%), and passes the marks that were set beforehand.", "check_of_the_search": "Of 139 random reactions that were searched again, with 2.5 times the effort and other random starts, 0 of 263 species and 2 of 32 saddles came out over 4 kJ/mol lower. The largest fall in a barrier was 41 kJ/mol (13%). The reaction enthalpies moved by a mean of 0.1 kJ/mol (0.04%). That leaves out 1 whose repeat hadn't ended.", "products_less_reactants": {"enthalpy_at_298_K_kJ_per_mol": {"ωB97M-V": 481.6, "PBE0-D3(BJ)": 480.6, "r²SCAN-D4": 481.9, "ωB97M(2)": 502.3, "CCSD(T)": 503.4}, "agreement": "The 5 values agree on its sign. They span 23 kJ/mol, or 5% of ωB97M-V's.", "its_parts_kJ_per_mol": {"ωB97M-V electronic energy": 495.4, "spin–orbit shift": -1.1, "PBE0-D3(BJ) zero-point energy": -16.0, "heating to 298 K": 3.3}, "PBE0-D3(BJ)_entropy_at_298_K_J_per_mol_K": 174, "ωB97M-V_Gibbs_energy_at_1_bar_kJ_per_mol": {"298 K": 430, "500 K": 394, "700 K": 359}, "D3(BJ)_dispersion's_part_of_PBE0's_value_kJ_per_mol": 15.3}, "the_broken_bond_in_PBE0-D3(BJ)": {"ligand": "NCO", "distances_Å": {"Sc–N": 2.039}, "bond_order": 0.67, "relaxed_force_constant_N_per_m": 213, "ligand's_intrinsic_charge_e": -0.56, "ligand's_Bader_charge_e": -0.77, "electronic_energy_to_part_the_unrelaxed_fragments_kJ_per_mol": 516, "their_relaxation_afterwards_kJ_per_mol": {"the rest": -19, "the ligand": -3}}, "ceilings_on_the_rate": {"method": "A rough ceiling, as no path was searched: the equilibrium constant, times the rate at which the two products would rejoin if every collision of hard spheres 5 Å across did so, and at most kT/h. A barrier to rejoining, a change of spin or the need to line up makes the real rate lower, perhaps by powers of ten. It's the forward rate alone, in the high-pressure limit, so a small molecule at a reactor's pressure can be far slower, and a surface far faster. The rates aren't checked against measurements, and an error of 10 kJ/mol changes one 8-fold at 300 °C. The methods share their entropies, whose error can be tenfold too, and isn't in the spread.", "200 °C": {"log10_of_the_rate_per_s": {"ωB97M-V": -34.2, "PBE0-D3(BJ)": -34.1, "r²SCAN-D4": -34.3, "ωB97M(2)": -36.5, "CCSD(T)": -36.6}, "spread_across_methods_in_powers_of_ten": 2.5, "in_ωB97M-V": {"set_by": "the products' parting", "ΔH_kJ_per_mol": 481, "log10_of_the_prefactor_of_exp(−ΔH/RT)_per_s": 18.9}}, "300 °C": {"log10_of_the_rate_per_s": {"ωB97M-V": -25.0, "PBE0-D3(BJ)": -24.9, "r²SCAN-D4": -25.0, "ωB97M(2)": -26.9, "CCSD(T)": -27.0}, "spread_across_methods_in_powers_of_ten": 2.1, "in_ωB97M-V": {"set_by": "the products' parting", "ΔH_kJ_per_mol": 481, "log10_of_the_prefactor_of_exp(−ΔH/RT)_per_s": 18.8}}, "400 °C": {"log10_of_the_rate_per_s": {"ωB97M-V": -18.5, "PBE0-D3(BJ)": -18.4, "r²SCAN-D4": -18.5, "ωB97M(2)": -20.1, "CCSD(T)": -20.2}, "spread_across_methods_in_powers_of_ten": 1.8, "in_ωB97M-V": {"set_by": "the products' parting", "ΔH_kJ_per_mol": 480, "log10_of_the_prefactor_of_exp(−ΔH/RT)_per_s": 18.7}}}, "species": [{"species": "ScCp2(NCO)", "name": "bis(cyclopentadienyl)(isocyanato)scandium", "formula": "C11H10NOSc", "spin": "singlet", "starts_relaxed": {"by the learned potential": 32, "by DFT, until clearly higher": 2}, "in_PBE0-D3(BJ)": {"bonds_to_the_centre": [{"ligand": "Cp", "count": 2, "binds": "by 5 of its 5 possible donor atoms", "distances_Å": {"Sc–C": [2.456, 2.456, 2.457, 2.458, 2.47]}, "sum_of_those_bonds'_orders": 1.07, "ligand's_intrinsic_charge_e": -0.39}, {"ligand": "NCO", "count": 1, "distances_Å": {"Sc–N": 2.039}, "bond_order": 0.67, "relaxed_force_constant_N_per_m": 213, "ligand's_intrinsic_charge_e": -0.56}], "angles_degrees": {"Cp–Sc–Cp": [136], "Cp–Sc–N": [112]}, "centre's_charge_e": {"intrinsic": 1.34, "Bader": 1.9}, "dipole_moment_D": 4.7, "highest_filled_level_eV": -6.58, "orbital_gap_eV": 4.8, "zero_point_energy_kJ_per_mol": 477.7, "entropy_at_298_K_J_per_mol_K": 480, "strongest_harmonic_infrared_bands_[cm⁻¹,km/mol]": [[418, 68], [430, 114], [813, 384], [1042, 65], [2325, 2084]], "atoms_Å": "Sc 0.000 0.000 0.000; C 1.600 -1.265 1.368; C 2.029 0.076 1.407; C 1.038 0.831 2.066; C 0.005 -0.051 2.457; C 0.352 -1.344 2.027; H 2.141 -2.091 0.929; H 2.946 0.461 0.990; H 1.071 1.894 2.255; H -0.907 0.220 2.965; H -0.249 -2.231 2.151; C -0.553 0.543 -2.345; C -0.068 1.723 -1.750; C 1.293 1.526 -1.427; C 1.645 0.218 -1.814; C 0.502 -0.391 -2.375; H -1.564 0.368 -2.672; H -0.640 2.623 -1.574; H 1.948 2.251 -0.967; H 2.617 -0.237 -1.703; H 0.444 -1.398 -2.764; O -4.279 -1.037 0.265; C -3.138 -0.758 0.185; N -1.981 -0.473 0.103"}}, {"species": "ScCp2", "name": "bis(cyclopentadienyl)scandium", "formula": "C10H10Sc", "spin": "doublet", "⟨S²⟩_in_ωB97M-V": 0.751, "starts_relaxed": {"by the learned potential": 32, "by DFT, until clearly higher": 2}, "in_PBE0-D3(BJ)": {"bonds_to_the_centre": [{"ligand": "Cp", "count": 2, "binds": "by 5 of its 5 possible donor atoms", "distances_Å": {"Sc–C": [2.399, 2.401, 2.453, 2.457, 2.49]}, "sum_of_those_bonds'_orders": 1.05, "ligand's_intrinsic_charge_e": -0.58}], "angles_degrees": {"Cp–Sc–Cp": [179]}, "centre's_charge_e": {"intrinsic": 1.16, "Bader": 1.52}, "centre's_intrinsic_spin_population": 0.86, "dipole_moment_D": 0.36, "highest_filled_level_eV": -3.63, "orbital_gap_eV": 2.68, "zero_point_energy_kJ_per_mol": 435.0, "entropy_at_298_K_J_per_mol_K": 422, "strongest_harmonic_infrared_bands_[cm⁻¹,km/mol]": [[394, 21], [748, 80], [790, 176], [1004, 65], [1029, 53]], "atoms_Å": "Sc 0.000 0.000 0.000; C -1.691 0.811 1.496; C -2.271 -0.244 0.739; C -1.635 -1.451 1.122; C -0.672 -1.145 2.106; C -0.701 0.245 2.338; H -1.988 1.849 1.474; H -3.087 -0.151 0.038; H -1.858 -2.436 0.740; H -0.018 -1.855 2.593; H -0.088 0.781 3.047; C 0.988 1.532 -1.558; C 2.082 0.999 -0.831; C 2.183 -0.373 -1.136; C 1.160 -0.701 -2.049; C 0.415 0.475 -2.316; H 0.682 2.568 -1.576; H 2.735 1.550 -0.170; H 2.915 -1.058 -0.733; H 0.986 -1.676 -2.480; H -0.405 0.562 -3.012"}}, {"species": "NCO", "name": "the neutral radical of the isocyanato ligand", "formula": "CNO", "smiles": "[N]=C=O", "spin": "doublet", "⟨S²⟩_in_ωB97M-V": 0.764}], "run_times": ["search over shapes, conformers and spins, with the learned potential OrbMol-v2, 3 runs (3 to 24 atoms): 10 to 156 s each on 4 vCPUs (AMD EPYC).", "PBE0-D3(BJ) relaxations and vibrations, in the DFT code (24 atoms): 368 s on 16 vCPUs (AMD EPYC).", "single points in four functionals, with PBE0's charges and bond orders, in the DFT code (24 atoms): 152 s on 16 vCPUs (AMD EPYC).", "PBE0-D3(BJ) relaxations and vibrations, in the DFT code (21 atoms): 555 s on 8 vCPUs (AMD EPYC).", "single points in four functionals, with PBE0's charges and bond orders, in the DFT code (21 atoms): 391 s on 8 vCPUs (AMD EPYC).", "PBE0-D3(BJ) relaxations and vibrations, in the DFT code (3 atoms): 67 s on 4 vCPUs (Intel Xeon).", "single points in four functionals, with PBE0's charges and bond orders, in the DFT code (3 atoms): 20 s on 4 vCPUs (AMD EPYC).", "CCSD(T) in a triple-zeta basis, and MP2 in a quadruple-zeta one, in the DFT code, 2 runs (21 to 24 atoms): 43 to 139 s each on one H200.", "CCSD(T) in a triple-zeta basis, and MP2 in a quadruple-zeta one, in the DFT code (3 atoms): 20 s on 4 vCPUs (AMD EPYC).", "PBE0-D3(BJ) single points of the two unrelaxed fragments, in the DFT code (21 atoms): 35 s on 8 vCPUs (AMD EPYC)."]}